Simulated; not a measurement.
{"series": "F beside Sn on the In site of amorphous In₂O₃ in a stack of amorphous HfO₂ on amorphous In₂O₃, by its depth at interface 1, amorphous In₂O₃ under amorphous HfO₂", "what_changes": "its depth, and with it the local bonds and strain, which differ from site to site", "about": "These values are gathered from the members' own records, and the series may have further members that aren't given here. A pair of members is compared in the methods that have both. The methods disagree on it if two put it in opposite orders, each by more than any stated margin, and it's otherwise too close to tell if one is within that margin. Signs are counted likewise. A percentage is null where the mean size is within the margin. Agreement between methods doesn't show that they're right.", "quantities": [{"quantity": "the binding energy against the free atoms or radicals, in eV, with the Fermi level at mid-gap in amorphous In₂O₃", "methods_and_checks": ["Plane-wave PAW DFT, with waves that fade out about a cutoff of 510 eV and end at 561, the one k-point (¼, ¼, ¼) and 0.01 eV of Gaussian smearing. The meta-GGA r²SCAN and the screened hybrid HSE06 each relaxed all the atoms, at a fixed lattice. The learned potential PET-MAD proposed the forms. Each defect is in its lowest held charge, and a group such as OH is whole unless a note says otherwise. A layer's band edges are calculated apart, in the same functional on a k-mesh, and lined up by the potential at its inner atoms. They are the bulk material's, and lack a thin layer's confinement, though a monolayer's are those of the lone sheet. A crystal's have r²SCAN's shift from spin–orbit coupling, which nothing else has, and a glass's lie in the tails of its bands. Against 10 measured activation energies of H₂'s reaction with dangling bonds and of the H's loss, with zero-point terms, HSE06 was 0.35 eV off on average (16% of their size). That missed our marks, but beat predicting no change between like cases. The others' mean misses were: HISS 0.36 eV (17%), r²SCAN 0.39 eV (18%). At the Si and Ge of a channel, its barriers counted from H₂ in the gas were on average 0.33 eV too low (21%), and its energies to free an H atom 0.48 eV too high (18%). Some of the measured barriers count from H₂ dissolved in the oxide, which could move that first error by 0.1 eV (6%) either way. Those are all in Si, SiGe, SiC or SiO₂, and no other material's, passivant's or step's energy was checked. r²SCAN's anharmonic X–H stretches were on average 2.6% from 12 measured ones, some of them on free surfaces. That failed our check, as it did no better between like cases than predicting no change. Against 10 measured levels of dangling bonds at Si and SiC under SiO₂, HSE06 was 0.58 eV off on average (28% of the gap). That failed our check, as it did no better between like cases than predicting no change. On Si its +1/0 levels were on average 0.31 eV too low (28%), and its 0/−1 levels 0.13 eV too high (12%). On SiC those of a C adatom over a second-layer C, which may not be the measured centre, were 2.01 eV too high (62%). Against 46 measured levels of main-group defects in bulk crystals, placed in the middle of such stacks' channels, HSE06 gave a value for 43, and was 0.13 eV off on average (7% of the gap). That missed our marks, but beat predicting no change between like cases. Against 24 measured levels of transition metals placed likewise, HSE06 was 0.18 eV off on average (13% of the gap). That passed our check. Against 9 measured levels in insulators, which are less surely assigned, HSE06 gave a value for 7, and was 0.54 eV off on average (8% of the insulator's calculated gap), mostly too low. That missed our marks, but beat predicting no change between like cases. Against 36 measured valence offsets at insulators, HSE06 was 0.73 eV off on average (36% of their size), mostly too low. That missed our marks, but beat predicting no change between like cases. HSE06's isotropic hyperfine couplings were a median of 22% from 9 measured ones. That missed our marks, but beat predicting no change between like cases."], "members": [{"member": "at a depth of 0.3 Å (In13, which was bonded to five O)", "note": "At mid-gap HSE06 has the charge +1 when bare, and +2 with the passivant. With the passivant: In HSE06 these atoms have left their sites in the clean stack, by up to 1.8 Å: in charge +2, O90. The energies and levels of such a charge include that rearrangement. With the passivant: In charge 0 the atoms ended in different forms in HSE06 and r²SCAN, so part of their difference is one of structure. With the passivant: In HSE06's charge +2 the stack's own anions have bonded to each other (O90–O126), which takes two holes. A level that makes such a bond may be the stack's own, and the search reaches it beside only some defects.", "HSE06": 2.53, "HISS": 2.61, "r²SCAN": 2.85}, {"member": "at a depth of 3.0 Å (In12, which was bonded to six O)", "note": "At mid-gap HSE06 has the charge +3 when bare, and +2 with the passivant. Bare: In HSE06 these atoms have left their sites in the clean stack, by up to 1.9 Å: in charge +3 and +2, In5. The energies and levels of such a charge include that rearrangement. Bare: In charge +3 the atoms ended in different forms in HSE06 and r²SCAN, so part of their difference is one of structure. Bare: In HSE06's charge +3 and +2 the stack has rebonded well beyond the defect, and an atom over 5 Å away has moved by over 1 Å. Its energy and levels include that rearrangement. Bare: In HSE06's charge +3 the stack's own anions have bonded to each other (O61–O128), which takes two holes. A level that makes such a bond may be the stack's own, and the search reaches it beside only some defects. With the passivant: In HSE06's charge +2 the stack's own anions have bonded to each other (O61–O202), which takes two holes. A level that makes such a bond may be the stack's own, and the search reaches it beside only some defects.", "HSE06": 2.42, "HISS": 2.66, "r²SCAN": 3.04}, {"member": "at a depth of 6.6 Å (In4, which was bonded to six O)", "note": "At mid-gap HSE06 has the charge +1 when bare, and +2 with the passivant. In HSE06's charge +2 and +1 the passivant isn't bonded to Sn251, as it is in the rest. A level between the two sorts moves the passivant, which may have a barrier. With the passivant: In HSE06 these atoms have left their sites in the clean stack, by up to 2.1 Å: in charge +2, +1 and 0, O79 and O122. The energies and levels of such a charge include that rearrangement. With the passivant: In charge +1 the atoms ended in different forms in HSE06 and r²SCAN, so part of their difference is one of structure. With the passivant: In HSE06's charge +2 the stack's own anions have bonded to each other (O79–O96), which takes two holes. A level that makes such a bond may be the stack's own, and the search reaches it beside only some defects."}]}, {"quantity": "the energy that passivation takes up, in eV, with atoms exchanged with their elements and the Fermi level at mid-gap in amorphous In₂O₃", "methods_and_checks": ["Plane-wave PAW DFT, with waves that fade out about a cutoff of 510 eV and end at 561, the one k-point (¼, ¼, ¼) and 0.01 eV of Gaussian smearing. The meta-GGA r²SCAN and the screened hybrid HSE06 each relaxed all the atoms, at a fixed lattice. The learned potential PET-MAD proposed the forms. Each defect is in its lowest held charge, and a group such as OH is whole unless a note says otherwise. A layer's band edges are calculated apart, in the same functional on a k-mesh, and lined up by the potential at its inner atoms. They are the bulk material's, and lack a thin layer's confinement, though a monolayer's are those of the lone sheet. A crystal's have r²SCAN's shift from spin–orbit coupling, which nothing else has, and a glass's lie in the tails of its bands. Against 10 measured activation energies of H₂'s reaction with dangling bonds and of the H's loss, with zero-point terms, HSE06 was 0.35 eV off on average (16% of their size). That missed our marks, but beat predicting no change between like cases. The others' mean misses were: HISS 0.36 eV (17%), r²SCAN 0.39 eV (18%). At the Si and Ge of a channel, its barriers counted from H₂ in the gas were on average 0.33 eV too low (21%), and its energies to free an H atom 0.48 eV too high (18%). Some of the measured barriers count from H₂ dissolved in the oxide, which could move that first error by 0.1 eV (6%) either way. Those are all in Si, SiGe, SiC or SiO₂, and no other material's, passivant's or step's energy was checked. r²SCAN's anharmonic X–H stretches were on average 2.6% from 12 measured ones, some of them on free surfaces. That failed our check, as it did no better between like cases than predicting no change. Against 10 measured levels of dangling bonds at Si and SiC under SiO₂, HSE06 was 0.58 eV off on average (28% of the gap). That failed our check, as it did no better between like cases than predicting no change. On Si its +1/0 levels were on average 0.31 eV too low (28%), and its 0/−1 levels 0.13 eV too high (12%). On SiC those of a C adatom over a second-layer C, which may not be the measured centre, were 2.01 eV too high (62%). Against 46 measured levels of main-group defects in bulk crystals, placed in the middle of such stacks' channels, HSE06 gave a value for 43, and was 0.13 eV off on average (7% of the gap). That missed our marks, but beat predicting no change between like cases. Against 24 measured levels of transition metals placed likewise, HSE06 was 0.18 eV off on average (13% of the gap). That passed our check. Against 9 measured levels in insulators, which are less surely assigned, HSE06 gave a value for 7, and was 0.54 eV off on average (8% of the insulator's calculated gap), mostly too low. That missed our marks, but beat predicting no change between like cases. Against 36 measured valence offsets at insulators, HSE06 was 0.73 eV off on average (36% of their size), mostly too low. That missed our marks, but beat predicting no change between like cases. HSE06's isotropic hyperfine couplings were a median of 22% from 9 measured ones. That missed our marks, but beat predicting no change between like cases."], "members": [{"member": "at a depth of 0.3 Å (In13, which was bonded to five O)", "note": "At mid-gap HSE06 has the charge +1 when bare, and +2 with the passivant. With the passivant: In HSE06 these atoms have left their sites in the clean stack, by up to 1.8 Å: in charge +2, O90. The energies and levels of such a charge include that rearrangement. With the passivant: In charge 0 the atoms ended in different forms in HSE06 and r²SCAN, so part of their difference is one of structure. With the passivant: In HSE06's charge +2 the stack's own anions have bonded to each other (O90–O126), which takes two holes. A level that makes such a bond may be the stack's own, and the search reaches it beside only some defects.", "r²SCAN": -1.99}, {"member": "at a depth of 3.0 Å (In12, which was bonded to six O)", "note": "At mid-gap HSE06 has the charge +3 when bare, and +2 with the passivant. Bare: In HSE06 these atoms have left their sites in the clean stack, by up to 1.9 Å: in charge +3 and +2, In5. The energies and levels of such a charge include that rearrangement. Bare: In charge +3 the atoms ended in different forms in HSE06 and r²SCAN, so part of their difference is one of structure. Bare: In HSE06's charge +3 and +2 the stack has rebonded well beyond the defect, and an atom over 5 Å away has moved by over 1 Å. Its energy and levels include that rearrangement. Bare: In HSE06's charge +3 the stack's own anions have bonded to each other (O61–O128), which takes two holes. A level that makes such a bond may be the stack's own, and the search reaches it beside only some defects. With the passivant: In HSE06's charge +2 the stack's own anions have bonded to each other (O61–O202), which takes two holes. A level that makes such a bond may be the stack's own, and the search reaches it beside only some defects.", "HSE06": -1.64, "HISS": -2.02, "r²SCAN": -2.19}, {"member": "at a depth of 6.6 Å (In4, which was bonded to six O)", "note": "At mid-gap HSE06 has the charge +1 when bare, and +2 with the passivant. In HSE06's charge +2 and +1 the passivant isn't bonded to Sn251, as it is in the rest. A level between the two sorts moves the passivant, which may have a barrier. With the passivant: In HSE06 these atoms have left their sites in the clean stack, by up to 2.1 Å: in charge +2, +1 and 0, O79 and O122. The energies and levels of such a charge include that rearrangement. With the passivant: In charge +1 the atoms ended in different forms in HSE06 and r²SCAN, so part of their difference is one of structure. With the passivant: In HSE06's charge +2 the stack's own anions have bonded to each other (O79–O96), which takes two holes. A level that makes such a bond may be the stack's own, and the search reaches it beside only some defects."}]}, {"quantity": "the level +2/+1 with the passivant, in eV over the valence edge of amorphous In₂O₃", "methods_and_checks": ["Plane-wave PAW DFT, with waves that fade out about a cutoff of 510 eV and end at 561, the one k-point (¼, ¼, ¼) and 0.01 eV of Gaussian smearing. The meta-GGA r²SCAN and the screened hybrid HSE06 each relaxed all the atoms, at a fixed lattice. The learned potential PET-MAD proposed the forms. Each defect is in its lowest held charge, and a group such as OH is whole unless a note says otherwise. A layer's band edges are calculated apart, in the same functional on a k-mesh, and lined up by the potential at its inner atoms. They are the bulk material's, and lack a thin layer's confinement, though a monolayer's are those of the lone sheet. A crystal's have r²SCAN's shift from spin–orbit coupling, which nothing else has, and a glass's lie in the tails of its bands. Against 10 measured activation energies of H₂'s reaction with dangling bonds and of the H's loss, with zero-point terms, HSE06 was 0.35 eV off on average (16% of their size). That missed our marks, but beat predicting no change between like cases. The others' mean misses were: HISS 0.36 eV (17%), r²SCAN 0.39 eV (18%). At the Si and Ge of a channel, its barriers counted from H₂ in the gas were on average 0.33 eV too low (21%), and its energies to free an H atom 0.48 eV too high (18%). Some of the measured barriers count from H₂ dissolved in the oxide, which could move that first error by 0.1 eV (6%) either way. Those are all in Si, SiGe, SiC or SiO₂, and no other material's, passivant's or step's energy was checked. r²SCAN's anharmonic X–H stretches were on average 2.6% from 12 measured ones, some of them on free surfaces. That failed our check, as it did no better between like cases than predicting no change. Against 10 measured levels of dangling bonds at Si and SiC under SiO₂, HSE06 was 0.58 eV off on average (28% of the gap). That failed our check, as it did no better between like cases than predicting no change. On Si its +1/0 levels were on average 0.31 eV too low (28%), and its 0/−1 levels 0.13 eV too high (12%). On SiC those of a C adatom over a second-layer C, which may not be the measured centre, were 2.01 eV too high (62%). Against 46 measured levels of main-group defects in bulk crystals, placed in the middle of such stacks' channels, HSE06 gave a value for 43, and was 0.13 eV off on average (7% of the gap). That missed our marks, but beat predicting no change between like cases. Against 24 measured levels of transition metals placed likewise, HSE06 was 0.18 eV off on average (13% of the gap). That passed our check. Against 9 measured levels in insulators, which are less surely assigned, HSE06 gave a value for 7, and was 0.54 eV off on average (8% of the insulator's calculated gap), mostly too low. That missed our marks, but beat predicting no change between like cases. Against 36 measured valence offsets at insulators, HSE06 was 0.73 eV off on average (36% of their size), mostly too low. That missed our marks, but beat predicting no change between like cases. HSE06's isotropic hyperfine couplings were a median of 22% from 9 measured ones. That missed our marks, but beat predicting no change between like cases."], "members": [{"member": "at a depth of 0.3 Å (In13, which was bonded to five O)", "note": "In HSE06 these two charges are never the lowest together. With the passivant: In HSE06 these atoms have left their sites in the clean stack, by up to 1.8 Å: in charge +2, O90. The energies and levels of such a charge include that rearrangement. With the passivant: In charge 0 the atoms ended in different forms in HSE06 and r²SCAN, so part of their difference is one of structure. With the passivant: In HSE06's charge +2 the stack's own anions have bonded to each other (O90–O126), which takes two holes. A level that makes such a bond may be the stack's own, and the search reaches it beside only some defects.", "HSE06": 1.5, "HISS": 1.98, "TASK": 0.54, "r²SCAN": 0.49}, {"member": "at a depth of 3.0 Å (In12, which was bonded to six O)", "note": "In HSE06 these two charges are never the lowest together. Bare: In HSE06 these atoms have left their sites in the clean stack, by up to 1.9 Å: in charge +3 and +2, In5. The energies and levels of such a charge include that rearrangement. Bare: In charge +3 the atoms ended in different forms in HSE06 and r²SCAN, so part of their difference is one of structure. Bare: In HSE06's charge +3 and +2 the stack has rebonded well beyond the defect, and an atom over 5 Å away has moved by over 1 Å. Its energy and levels include that rearrangement. Bare: In HSE06's charge +3 the stack's own anions have bonded to each other (O61–O128), which takes two holes. A level that makes such a bond may be the stack's own, and the search reaches it beside only some defects. With the passivant: In HSE06's charge +2 the stack's own anions have bonded to each other (O61–O202), which takes two holes. A level that makes such a bond may be the stack's own, and the search reaches it beside only some defects.", "HSE06": 1.31, "HISS": 1.95, "TASK": 0.0}, {"member": "at a depth of 6.6 Å (In4, which was bonded to six O)", "note": "In HSE06 these two charges are never the lowest together. In HSE06's charge +2 and +1 the passivant isn't bonded to Sn251, as it is in the rest. A level between the two sorts moves the passivant, which may have a barrier. With the passivant: In HSE06 these atoms have left their sites in the clean stack, by up to 2.1 Å: in charge +2, +1 and 0, O79 and O122. The energies and levels of such a charge include that rearrangement. With the passivant: In charge +1 the atoms ended in different forms in HSE06 and r²SCAN, so part of their difference is one of structure. With the passivant: In HSE06's charge +2 the stack's own anions have bonded to each other (O79–O96), which takes two holes. A level that makes such a bond may be the stack's own, and the search reaches it beside only some defects.", "HSE06": 2.18, "HISS": 2.88, "TASK": 1.09, "r²SCAN": 1.59}], "agreement": {"margin": 0.05, "HISS against HSE06": {"on_each_member's_sign": {"agree": 3, "disagree": 0}, "on_each_pair's_order": {"agree": 2, "disagree": 0, "too_close_to_tell": 1}, "mean_difference": 0.607, "mean_absolute_difference_as_percent_of_the_mean_size": 36.5, "mean_absolute_difference_in_changes_between_members_as_percent_of_their_mean_size": 25.3}, "TASK against HSE06": {"on_each_member's_sign": {"agree": 2, "disagree": 0, "too_close_to_tell": 1}, "on_each_pair's_order": {"agree": 3, "disagree": 0}, "mean_difference": -1.12, "mean_absolute_difference_as_percent_of_the_mean_size": 67.3, "mean_absolute_difference_in_changes_between_members_as_percent_of_their_mean_size": 40.2}, "r²SCAN against HSE06": {"on_each_member's_sign": {"agree": 2, "disagree": 0}, "on_each_pair's_order": {"agree": 1, "disagree": 0}, "mean_difference": -0.8, "mean_absolute_difference_as_percent_of_the_mean_size": 43.5, "mean_absolute_difference_in_changes_between_members_as_percent_of_their_mean_size": 61.8}}}, {"quantity": "the level +2/0 with the passivant, in eV over the valence edge of amorphous In₂O₃", "methods_and_checks": ["Plane-wave PAW DFT, with waves that fade out about a cutoff of 510 eV and end at 561, the one k-point (¼, ¼, ¼) and 0.01 eV of Gaussian smearing. The meta-GGA r²SCAN and the screened hybrid HSE06 each relaxed all the atoms, at a fixed lattice. The learned potential PET-MAD proposed the forms. Each defect is in its lowest held charge, and a group such as OH is whole unless a note says otherwise. A layer's band edges are calculated apart, in the same functional on a k-mesh, and lined up by the potential at its inner atoms. They are the bulk material's, and lack a thin layer's confinement, though a monolayer's are those of the lone sheet. A crystal's have r²SCAN's shift from spin–orbit coupling, which nothing else has, and a glass's lie in the tails of its bands. Against 10 measured activation energies of H₂'s reaction with dangling bonds and of the H's loss, with zero-point terms, HSE06 was 0.35 eV off on average (16% of their size). That missed our marks, but beat predicting no change between like cases. The others' mean misses were: HISS 0.36 eV (17%), r²SCAN 0.39 eV (18%). At the Si and Ge of a channel, its barriers counted from H₂ in the gas were on average 0.33 eV too low (21%), and its energies to free an H atom 0.48 eV too high (18%). Some of the measured barriers count from H₂ dissolved in the oxide, which could move that first error by 0.1 eV (6%) either way. Those are all in Si, SiGe, SiC or SiO₂, and no other material's, passivant's or step's energy was checked. r²SCAN's anharmonic X–H stretches were on average 2.6% from 12 measured ones, some of them on free surfaces. That failed our check, as it did no better between like cases than predicting no change. Against 10 measured levels of dangling bonds at Si and SiC under SiO₂, HSE06 was 0.58 eV off on average (28% of the gap). That failed our check, as it did no better between like cases than predicting no change. On Si its +1/0 levels were on average 0.31 eV too low (28%), and its 0/−1 levels 0.13 eV too high (12%). On SiC those of a C adatom over a second-layer C, which may not be the measured centre, were 2.01 eV too high (62%). Against 46 measured levels of main-group defects in bulk crystals, placed in the middle of such stacks' channels, HSE06 gave a value for 43, and was 0.13 eV off on average (7% of the gap). That missed our marks, but beat predicting no change between like cases. Against 24 measured levels of transition metals placed likewise, HSE06 was 0.18 eV off on average (13% of the gap). That passed our check. Against 9 measured levels in insulators, which are less surely assigned, HSE06 gave a value for 7, and was 0.54 eV off on average (8% of the insulator's calculated gap), mostly too low. That missed our marks, but beat predicting no change between like cases. Against 36 measured valence offsets at insulators, HSE06 was 0.73 eV off on average (36% of their size), mostly too low. That missed our marks, but beat predicting no change between like cases. HSE06's isotropic hyperfine couplings were a median of 22% from 9 measured ones. That missed our marks, but beat predicting no change between like cases."], "members": [{"member": "at a depth of 0.3 Å (In13, which was bonded to five O)", "note": "With the passivant: In HSE06 these atoms have left their sites in the clean stack, by up to 1.8 Å: in charge +2, O90. The energies and levels of such a charge include that rearrangement. With the passivant: In charge 0 the atoms ended in different forms in HSE06 and r²SCAN, so part of their difference is one of structure. With the passivant: In HSE06's charge +2 the stack's own anions have bonded to each other (O90–O126), which takes two holes. A level that makes such a bond may be the stack's own, and the search reaches it beside only some defects.", "HSE06": 1.14, "HISS": 1.51, "TASK": 0.4, "r²SCAN": 0.34}, {"member": "at a depth of 3.0 Å (In12, which was bonded to six O)", "note": "Bare: In HSE06 these atoms have left their sites in the clean stack, by up to 1.9 Å: in charge +3 and +2, In5. The energies and levels of such a charge include that rearrangement. Bare: In charge +3 the atoms ended in different forms in HSE06 and r²SCAN, so part of their difference is one of structure. Bare: In HSE06's charge +3 and +2 the stack has rebonded well beyond the defect, and an atom over 5 Å away has moved by over 1 Å. Its energy and levels include that rearrangement. Bare: In HSE06's charge +3 the stack's own anions have bonded to each other (O61–O128), which takes two holes. A level that makes such a bond may be the stack's own, and the search reaches it beside only some defects. With the passivant: In HSE06's charge +2 the stack's own anions have bonded to each other (O61–O202), which takes two holes. A level that makes such a bond may be the stack's own, and the search reaches it beside only some defects.", "HSE06": 1.08, "HISS": 1.65, "TASK": 0.01}, {"member": "at a depth of 6.6 Å (In4, which was bonded to six O)", "note": "In HSE06's charge +2 and +1 the passivant isn't bonded to Sn251, as it is in the rest. A level between the two sorts moves the passivant, which may have a barrier. With the passivant: In HSE06 these atoms have left their sites in the clean stack, by up to 2.1 Å: in charge +2, +1 and 0, O79 and O122. The energies and levels of such a charge include that rearrangement. With the passivant: In charge +1 the atoms ended in different forms in HSE06 and r²SCAN, so part of their difference is one of structure. With the passivant: In HSE06's charge +2 the stack's own anions have bonded to each other (O79–O96), which takes two holes. A level that makes such a bond may be the stack's own, and the search reaches it beside only some defects.", "HSE06": 1.77, "HISS": 2.3, "TASK": 0.88, "r²SCAN": 0.91}], "agreement": {"margin": 0.05, "HISS against HSE06": {"on_each_member's_sign": {"agree": 3, "disagree": 0}, "on_each_pair's_order": {"agree": 2, "disagree": 1}, "mean_difference": 0.49, "mean_absolute_difference_as_percent_of_the_mean_size": 36.8, "mean_absolute_difference_in_changes_between_members_as_percent_of_their_mean_size": 29.0}, "TASK against HSE06": {"on_each_member's_sign": {"agree": 2, "disagree": 0, "too_close_to_tell": 1}, "on_each_pair's_order": {"agree": 3, "disagree": 0}, "mean_difference": -0.9, "mean_absolute_difference_as_percent_of_the_mean_size": 67.7, "mean_absolute_difference_in_changes_between_members_as_percent_of_their_mean_size": 47.8}, "r²SCAN against HSE06": {"on_each_member's_sign": {"agree": 2, "disagree": 0}, "on_each_pair's_order": {"agree": 1, "disagree": 0}, "mean_difference": -0.83, "mean_absolute_difference_as_percent_of_the_mean_size": 57.0, "mean_absolute_difference_in_changes_between_members_as_percent_of_their_mean_size": 9.5}}}, {"quantity": "the level +1/0 with the passivant, in eV over the valence edge of amorphous In₂O₃", "methods_and_checks": ["Plane-wave PAW DFT, with waves that fade out about a cutoff of 510 eV and end at 561, the one k-point (¼, ¼, ¼) and 0.01 eV of Gaussian smearing. The meta-GGA r²SCAN and the screened hybrid HSE06 each relaxed all the atoms, at a fixed lattice. The learned potential PET-MAD proposed the forms. Each defect is in its lowest held charge, and a group such as OH is whole unless a note says otherwise. A layer's band edges are calculated apart, in the same functional on a k-mesh, and lined up by the potential at its inner atoms. They are the bulk material's, and lack a thin layer's confinement, though a monolayer's are those of the lone sheet. A crystal's have r²SCAN's shift from spin–orbit coupling, which nothing else has, and a glass's lie in the tails of its bands. Against 10 measured activation energies of H₂'s reaction with dangling bonds and of the H's loss, with zero-point terms, HSE06 was 0.35 eV off on average (16% of their size). That missed our marks, but beat predicting no change between like cases. The others' mean misses were: HISS 0.36 eV (17%), r²SCAN 0.39 eV (18%). At the Si and Ge of a channel, its barriers counted from H₂ in the gas were on average 0.33 eV too low (21%), and its energies to free an H atom 0.48 eV too high (18%). Some of the measured barriers count from H₂ dissolved in the oxide, which could move that first error by 0.1 eV (6%) either way. Those are all in Si, SiGe, SiC or SiO₂, and no other material's, passivant's or step's energy was checked. r²SCAN's anharmonic X–H stretches were on average 2.6% from 12 measured ones, some of them on free surfaces. That failed our check, as it did no better between like cases than predicting no change. Against 10 measured levels of dangling bonds at Si and SiC under SiO₂, HSE06 was 0.58 eV off on average (28% of the gap). That failed our check, as it did no better between like cases than predicting no change. On Si its +1/0 levels were on average 0.31 eV too low (28%), and its 0/−1 levels 0.13 eV too high (12%). On SiC those of a C adatom over a second-layer C, which may not be the measured centre, were 2.01 eV too high (62%). Against 46 measured levels of main-group defects in bulk crystals, placed in the middle of such stacks' channels, HSE06 gave a value for 43, and was 0.13 eV off on average (7% of the gap). That missed our marks, but beat predicting no change between like cases. Against 24 measured levels of transition metals placed likewise, HSE06 was 0.18 eV off on average (13% of the gap). That passed our check. Against 9 measured levels in insulators, which are less surely assigned, HSE06 gave a value for 7, and was 0.54 eV off on average (8% of the insulator's calculated gap), mostly too low. That missed our marks, but beat predicting no change between like cases. Against 36 measured valence offsets at insulators, HSE06 was 0.73 eV off on average (36% of their size), mostly too low. That missed our marks, but beat predicting no change between like cases. HSE06's isotropic hyperfine couplings were a median of 22% from 9 measured ones. That missed our marks, but beat predicting no change between like cases."], "members": [{"member": "at a depth of 0.3 Å (In13, which was bonded to five O)", "note": "In HSE06 these two charges are never the lowest together. With the passivant: In HSE06 these atoms have left their sites in the clean stack, by up to 1.8 Å: in charge +2, O90. The energies and levels of such a charge include that rearrangement. With the passivant: In charge 0 the atoms ended in different forms in HSE06 and r²SCAN, so part of their difference is one of structure. With the passivant: In HSE06's charge +2 the stack's own anions have bonded to each other (O90–O126), which takes two holes. A level that makes such a bond may be the stack's own, and the search reaches it beside only some defects.", "HSE06": 0.79, "HISS": 1.04, "TASK": 0.25, "r²SCAN": 0.19}, {"member": "at a depth of 3.0 Å (In12, which was bonded to six O)", "note": "In HSE06 these two charges are never the lowest together. Bare: In HSE06 these atoms have left their sites in the clean stack, by up to 1.9 Å: in charge +3 and +2, In5. The energies and levels of such a charge include that rearrangement. Bare: In charge +3 the atoms ended in different forms in HSE06 and r²SCAN, so part of their difference is one of structure. Bare: In HSE06's charge +3 and +2 the stack has rebonded well beyond the defect, and an atom over 5 Å away has moved by over 1 Å. Its energy and levels include that rearrangement. Bare: In HSE06's charge +3 the stack's own anions have bonded to each other (O61–O128), which takes two holes. A level that makes such a bond may be the stack's own, and the search reaches it beside only some defects. With the passivant: In HSE06's charge +2 the stack's own anions have bonded to each other (O61–O202), which takes two holes. A level that makes such a bond may be the stack's own, and the search reaches it beside only some defects.", "HSE06": 0.85, "HISS": 1.35, "TASK": 0.02, "r²SCAN": 0.12}, {"member": "at a depth of 6.6 Å (In4, which was bonded to six O)", "note": "In HSE06 these two charges are never the lowest together. In HSE06's charge +2 and +1 the passivant isn't bonded to Sn251, as it is in the rest. A level between the two sorts moves the passivant, which may have a barrier. With the passivant: In HSE06 these atoms have left their sites in the clean stack, by up to 2.1 Å: in charge +2, +1 and 0, O79 and O122. The energies and levels of such a charge include that rearrangement. With the passivant: In charge +1 the atoms ended in different forms in HSE06 and r²SCAN, so part of their difference is one of structure. With the passivant: In HSE06's charge +2 the stack's own anions have bonded to each other (O79–O96), which takes two holes. A level that makes such a bond may be the stack's own, and the search reaches it beside only some defects.", "HSE06": 1.37, "HISS": 1.73, "TASK": 0.67, "r²SCAN": 0.22}], "agreement": {"margin": 0.05, "HISS against HSE06": {"on_each_member's_sign": {"agree": 3, "disagree": 0}, "on_each_pair's_order": {"agree": 3, "disagree": 0}, "mean_difference": 0.37, "mean_absolute_difference_as_percent_of_the_mean_size": 36.9, "mean_absolute_difference_in_changes_between_members_as_percent_of_their_mean_size": 43.1}, "TASK against HSE06": {"on_each_member's_sign": {"agree": 2, "disagree": 0, "too_close_to_tell": 1}, "on_each_pair's_order": {"agree": 2, "disagree": 1}, "mean_difference": -0.69, "mean_absolute_difference_as_percent_of_the_mean_size": 68.8, "mean_absolute_difference_in_changes_between_members_as_percent_of_their_mean_size": 50.0}, "r²SCAN against HSE06": {"on_each_member's_sign": {"agree": 3, "disagree": 0}, "on_each_pair's_order": {"agree": 1, "disagree": 1, "too_close_to_tell": 1}, "mean_difference": -0.827, "mean_absolute_difference_as_percent_of_the_mean_size": 82.4, "mean_absolute_difference_in_changes_between_members_as_percent_of_their_mean_size": 94.8}}}]}